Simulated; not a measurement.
{"series": "Responses to fields and strains: ZrO2 with 4 Sc on cation sites and 2 anion vacancies, in a cell of 32 formula units, as a (001) film", "what_changes": "the strain", "about": "These values are gathered from the members' own records, and the series may have further members that aren't given here. A pair of members is compared in the methods that have both. The methods disagree on it if two put it in opposite orders, each by more than any stated margin, and it's otherwise too close to tell if one is within that margin. Signs are counted likewise. A percentage is null where the mean size is within the margin. Agreement between methods doesn't show that they're right.", "quantities": [{"quantity": "the polar phase's static permittivity normal to the film", "methods_and_checks": ["DFT, for one domain at 0 K, from structures that the learned potential PET-MAD proposed. Each functional has its own relaxations. Against measurements, the static permittivity of stress-free cells in r²SCAN+rVV10 had errors of −31 to +145% (8 values) in HfO2 and its alloys and −11 to +27% (6 values) in ZrO2 and its alloys."], "members": [{"member": "-2%", "note": "In every method the polar cell lies 28 to 31% of the way from the pure phase to the tetragonal phase, so its piezoelectric constants can be far from an undistorted one's. The polar phase's ions don't respond linearly to fields of ±1 MV/cm in r²SCAN+rVV10, so its linear values may hold only for much smaller ones.", "r²SCAN+rVV10": 60.3, "r²SCAN": 47.9, "PBEsol": 60.7}, {"member": "0%", "note": "In LDA the polar cell lies 37% of the way from the pure phase to the tetragonal phase, so its piezoelectric constants can be far from an undistorted one's.", "r²SCAN+rVV10": 45.3, "r²SCAN": 39.7, "PBEsol": 44.4, "LDA": 64.1}, {"member": "2%", "note": "In r²SCAN+rVV10 and r²SCAN the polar cell lies 25 to 28% of the way from the pure phase to the tetragonal phase, so its piezoelectric constants can be far from an undistorted one's.", "r²SCAN+rVV10": 37.8, "r²SCAN": 37.7, "PBEsol": 37.4, "LDA": 39.6}], "agreement": {"margin": 0.5, "all methods": {"on_each_member's_sign": {"agree": 3, "disagree": 0}, "on_each_pair's_order": {"agree": 3, "disagree": 0}}, "r²SCAN against r²SCAN+rVV10": {"on_each_member's_sign": {"agree": 3, "disagree": 0}, "on_each_pair's_order": {"agree": 3, "disagree": 0}, "mean_difference": -6.03, "mean_absolute_difference_as_percent_of_the_mean_size": 12.6, "mean_absolute_difference_in_changes_between_members_as_percent_of_their_mean_size": 54.7}, "PBEsol against r²SCAN+rVV10": {"on_each_member's_sign": {"agree": 3, "disagree": 0}, "on_each_pair's_order": {"agree": 3, "disagree": 0}, "mean_difference": -0.3, "mean_absolute_difference_as_percent_of_the_mean_size": 1.2, "mean_absolute_difference_in_changes_between_members_as_percent_of_their_mean_size": 5.8}, "LDA against r²SCAN+rVV10": {"on_each_member's_sign": {"agree": 2, "disagree": 0}, "on_each_pair's_order": {"agree": 1, "disagree": 0}, "mean_difference": 10.3, "mean_absolute_difference_as_percent_of_the_mean_size": 24.8, "mean_absolute_difference_in_changes_between_members_as_percent_of_their_mean_size": 226.7}}}, {"quantity": "the polar phase's e33, in C/m²", "methods_and_checks": ["DFT, for one domain at 0 K, from structures that the learned potential PET-MAD proposed. Each functional has its own relaxations. Signs are for an axis along the polarisation, as counted from the fluorite structure. This quantity wasn't checked against measurements in HfO2 or ZrO2."], "members": [{"member": "-2%", "note": "In every method the polar cell lies 28 to 31% of the way from the pure phase to the tetragonal phase, so its piezoelectric constants can be far from an undistorted one's. The polar phase's ions don't respond linearly to fields of ±1 MV/cm in r²SCAN+rVV10, so its linear values may hold only for much smaller ones.", "r²SCAN": 1.6, "PBEsol": 1.98}, {"member": "0%", "note": "In LDA the polar cell lies 37% of the way from the pure phase to the tetragonal phase, so its piezoelectric constants can be far from an undistorted one's.", "r²SCAN": -0.55, "PBEsol": -0.46, "LDA": 0.59}, {"member": "2%", "note": "In r²SCAN+rVV10 and r²SCAN the polar cell lies 25 to 28% of the way from the pure phase to the tetragonal phase, so its piezoelectric constants can be far from an undistorted one's.", "r²SCAN": -1.48, "PBEsol": -1.54, "LDA": -1.5}]}, {"quantity": "the polar phase's d33 with its plane clamped, in pm/V", "methods_and_checks": ["DFT, for one domain at 0 K, from structures that the learned potential PET-MAD proposed. Each functional has its own relaxations. Signs are for an axis along the polarisation, as counted from the fluorite structure. This quantity wasn't checked against measurements in HfO2 or ZrO2."], "members": [{"member": "-2%", "note": "In every method the polar cell lies 28 to 31% of the way from the pure phase to the tetragonal phase, so its piezoelectric constants can be far from an undistorted one's. The polar phase's ions don't respond linearly to fields of ±1 MV/cm in r²SCAN+rVV10, so its linear values may hold only for much smaller ones.", "r²SCAN": 3.91, "PBEsol": 6.06}, {"member": "0%", "note": "In LDA the polar cell lies 37% of the way from the pure phase to the tetragonal phase, so its piezoelectric constants can be far from an undistorted one's.", "r²SCAN": -1.3, "PBEsol": -0.99, "LDA": 1.67}, {"member": "2%", "note": "In r²SCAN+rVV10 and r²SCAN the polar cell lies 25 to 28% of the way from the pure phase to the tetragonal phase, so its piezoelectric constants can be far from an undistorted one's. The polar phase's softest strain has a modulus of 36 GPa in r²SCAN+rVV10, 27 GPa in r²SCAN, 33 GPa in PBEsol and 47 GPa in LDA, so the constants d that involve it are uncertain.", "r²SCAN": -4.51, "PBEsol": -4.65, "LDA": -3.99}]}, {"quantity": "the monoclinic phase's static permittivity normal to the film, with its long axis (when stress-free) along the film's normal and its twofold axis in the film's plane", "methods_and_checks": ["DFT, for one domain at 0 K, from structures that the learned potential PET-MAD proposed. Each functional has its own relaxations. Against measurements, the static permittivity of stress-free cells in r²SCAN+rVV10 had errors of −31 to +145% (8 values) in HfO2 and its alloys and −11 to +27% (6 values) in ZrO2 and its alloys."], "members": [{"member": "-2%", "r²SCAN+rVV10": 16.1, "r²SCAN": 16.3, "PBEsol": 16.7, "LDA": 15.8}, {"member": "0%", "r²SCAN+rVV10": 16.4, "r²SCAN": 16.9, "PBEsol": 17.2, "LDA": 16.1}], "agreement": {"margin": 0.2, "all methods": {"on_each_member's_sign": {"agree": 2, "disagree": 0}, "on_each_pair's_order": {"agree": 1, "disagree": 0}}, "r²SCAN against r²SCAN+rVV10": {"on_each_member's_sign": {"agree": 2, "disagree": 0}, "on_each_pair's_order": {"agree": 1, "disagree": 0}, "mean_difference": 0.35, "mean_absolute_difference_as_percent_of_the_mean_size": 2.2, "mean_absolute_difference_in_changes_between_members_as_percent_of_their_mean_size": 100.0}, "PBEsol against r²SCAN+rVV10": {"on_each_member's_sign": {"agree": 2, "disagree": 0}, "on_each_pair's_order": {"agree": 1, "disagree": 0}, "mean_difference": 0.7, "mean_absolute_difference_as_percent_of_the_mean_size": 4.3, "mean_absolute_difference_in_changes_between_members_as_percent_of_their_mean_size": 66.7}, "LDA against r²SCAN+rVV10": {"on_each_member's_sign": {"agree": 2, "disagree": 0}, "on_each_pair's_order": {"agree": 1, "disagree": 0}, "mean_difference": -0.3, "mean_absolute_difference_as_percent_of_the_mean_size": 1.8, "mean_absolute_difference_in_changes_between_members_as_percent_of_their_mean_size": 0.0}}}, {"quantity": "the tetragonal phase's static permittivity normal to the film, with its fourfold axis in the film's plane", "methods_and_checks": ["DFT, for one domain at 0 K, from structures that the learned potential PET-MAD proposed. Each functional has its own relaxations. Against measurements, the static permittivity of stress-free cells in r²SCAN+rVV10 had errors of −31 to +145% (8 values) in HfO2 and its alloys and −11 to +27% (6 values) in ZrO2 and its alloys."], "members": [{"member": "0%", "r²SCAN+rVV10": 46.9, "r²SCAN": 47.8, "PBEsol": 50.1, "LDA": 43.8}, {"member": "2%", "note": "In every method the tetragonal cell has distorted with the cell's own period, and only 0% of the Hf and Zr that could have eight bonds keep them. That can halve its permittivity.", "r²SCAN+rVV10": 19.5, "r²SCAN": 19.5, "LDA": 19.1}], "agreement": {"margin": 0.4, "all methods": {"on_each_member's_sign": {"agree": 2, "disagree": 0}, "on_each_pair's_order": {"agree": 1, "disagree": 0}}, "r²SCAN against r²SCAN+rVV10": {"on_each_member's_sign": {"agree": 2, "disagree": 0}, "on_each_pair's_order": {"agree": 1, "disagree": 0}, "mean_difference": 0.45, "mean_absolute_difference_as_percent_of_the_mean_size": 1.4, "mean_absolute_difference_in_changes_between_members_as_percent_of_their_mean_size": 3.3}, "LDA against r²SCAN+rVV10": {"on_each_member's_sign": {"agree": 2, "disagree": 0}, "on_each_pair's_order": {"agree": 1, "disagree": 0}, "mean_difference": -1.75, "mean_absolute_difference_as_percent_of_the_mean_size": 5.3, "mean_absolute_difference_in_changes_between_members_as_percent_of_their_mean_size": 9.9}}}]}